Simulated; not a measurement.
{"formula": "FeAl2(PO4)3", "space_group": "P1", "property": "electric field gradients and quadrupole couplings", "method": {"name": "r²SCAN+U (U = 2.5 eV on Fe)", "program": "dft", "known_error": "In our tests on 74 crystals, none a known magnet or with a U, 83 quadrupole couplings lay typically 10% from the measured ones, but small ones can be far off, and in four salts with nearly degenerate d orbitals Fe's Mössbauer splittings were mostly 1.6 to 3 times too large."}, "notes": ["The gradients are for atoms at rest. Vzz is the tensor's principal value of largest size. A coupling is the size of eQVzz/h, for the isotope's tabulated quadrupole moment Q (Stone, IAEA, INDC(NDS)-0833, 2021). A site's number counts its element's sites in the structure's order.", "The gradients are those of the magnetic state, whose order, uneven filling of the orbitals or slight distortion can give a site a gradient or an asymmetry that the structure's symmetry forbids. Where it makes a site's atoms differ, the largest is given. An NQR line leaves out the hyperfine field of that order, which would split it.", "The remaining notes are on the crystal's structure and ground state.", "In our tests on oxides, the gap in r²SCAN with a U missed measured ones by 0.5 eV on average, and was about as often too wide as too narrow.", "r²SCAN+U can choose the wrong magnetic order, or give one to a crystal that really has none."], "caution": "Some of these results are doubtful; see the notes after them.", "structure": {"cell": {"a": 5.046, "b": 7.031, "c": 15.166, "alpha": 90.06, "beta": 89.86, "gamma": 90.09}, "sites": [["Fe", "1a", -0.0157, 0.0023, 0.0017], ["Fe", "1a", -0.0118, 1.001, 0.3374], ["Al", "1a", 0.0013, 0.9958, 0.6698], ["Al", "1a", 0.6008, 0.4977, 0.4687], ["Al", "1a", 0.6036, 0.4999, 0.7972], ["Al", "1a", 0.6049, 0.5019, 0.1324], ["P", "1a", 0.1031, 0.7458, 0.5079], ["P", "1a", 0.1057, 0.7471, 0.8332], ["P", "1a", 0.1074, 0.7475, 0.1702], ["P", "1a", 0.4846, 0.2583, 0.2995], ["P", "1a", 0.481, 0.2575, 0.9645], ["P", "1a", 0.5005, 0.2438, 0.632], ["O", "1a", 0.0372, 0.9238, 0.7791], ["O", "1a", 0.0387, 0.9282, 0.1186], ["O", "1a", 0.0387, 0.9237, 0.4537], ["O", "1a", 0.0656, 0.7957, 0.6053], ["O", "1a", 0.0681, 0.7942, 0.9311], ["O", "1a", 0.069, 0.7888, 0.2686], ["O", "1a", 0.1876, 0.2173, 0.3103], ["O", "1a", 0.1833, 0.2188, 0.975], ["O", "1a", 0.2125, 0.1844, 0.6462], ["O", "1a", 0.3902, 0.6867, 0.4919], ["O", "1a", 0.3941, 0.6918, 0.8166], ["O", "1a", 0.3958, 0.6934, 0.153], ["O", "1a", 0.5399, 0.3019, 0.5359], ["O", "1a", 0.5422, 0.3146, 0.2042], ["O", "1a", 0.5398, 0.3133, 0.8692], ["O", "1a", 0.5652, 0.4147, 0.6905], ["O", "1a", 0.5639, 0.4207, 0.025], ["O", "1a", 0.5654, 0.4226, 0.36], ["O", "1a", 0.6303, 0.0741, 0.9873], ["O", "1a", 0.6358, 0.0758, 0.3223], ["O", "1a", 0.6789, 0.075, 0.6538], ["O", "1a", 0.9231, 0.5794, 0.4829], ["O", "1a", 0.9282, 0.5794, 0.8081], ["O", "1a", 0.9299, 0.5814, 0.1425]], "relaxed_in": "r²SCAN+U (U = 2.5 eV on Fe)", "starting_structure": "a calculated one from the Materials Project"}, "values": {"sites": {"Fe1": {"Vzz_1e21_V_per_m2": -1.04, "asymmetry": 0.7}, "Fe2": {"Vzz_1e21_V_per_m2": -1.66, "asymmetry": 0.34}, "Al1": {"Vzz_1e21_V_per_m2": -0.41, "asymmetry": 0.54, "Vzz_axis": "at 45° to its shortest bond (to O)", "isotope": "27Al", "quadrupole_coupling_size_MHz": 1.46, "highest_NQR_line_MHz": 0.418}, "Al2": {"Vzz_1e21_V_per_m2": -0.35, "asymmetry": 0.58, "Vzz_axis": "at 44° to its shortest bond (to O)", "isotope": "27Al", "quadrupole_coupling_size_MHz": 1.24, "highest_NQR_line_MHz": 0.351}, "Al3": {"Vzz_1e21_V_per_m2": 0.37, "asymmetry": 0.61, "Vzz_axis": "at 41° to its shortest bond (to O)", "isotope": "27Al", "quadrupole_coupling_size_MHz": 1.32, "highest_NQR_line_MHz": 0.373}, "Al4": {"Vzz_1e21_V_per_m2": 0.31, "asymmetry": 0.58, "Vzz_axis": "at 37° to its shortest bond (to O)", "isotope": "27Al", "quadrupole_coupling_size_MHz": 1.08, "highest_NQR_line_MHz": 0.307}, "P1": {"Vzz_1e21_V_per_m2": 0.46, "asymmetry": 0.95}, "P2": {"Vzz_1e21_V_per_m2": 0.5, "asymmetry": 0.54}, "P3": {"Vzz_1e21_V_per_m2": 0.51, "asymmetry": 0.45}, "P4": {"Vzz_1e21_V_per_m2": 0.44, "asymmetry": 0.58}, "P5": {"Vzz_1e21_V_per_m2": 0.48, "asymmetry": 0.47}, "P6": {"Vzz_1e21_V_per_m2": 0.52, "asymmetry": 0.73}, "O1": {"Vzz_1e21_V_per_m2": 10.3, "asymmetry": 0.17, "isotope": "17O", "quadrupole_coupling_size_MHz": 6.39, "highest_NQR_line_MHz": 1.91}, "O2": {"Vzz_1e21_V_per_m2": 9.72, "asymmetry": 0.25, "isotope": "17O", "quadrupole_coupling_size_MHz": 6.02, "highest_NQR_line_MHz": 1.78}, "O3": {"Vzz_1e21_V_per_m2": 9.86, "asymmetry": 0.2, "isotope": "17O", "quadrupole_coupling_size_MHz": 6.1, "highest_NQR_line_MHz": 1.82}, "O4": {"Vzz_1e21_V_per_m2": 10.2, "asymmetry": 0.15, "isotope": "17O", "quadrupole_coupling_size_MHz": 6.31, "highest_NQR_line_MHz": 1.88}, "O5": {"Vzz_1e21_V_per_m2": 9.8, "asymmetry": 0.18, "isotope": "17O", "quadrupole_coupling_size_MHz": 6.07, "highest_NQR_line_MHz": 1.81}, "O6": {"Vzz_1e21_V_per_m2": 9.52, "asymmetry": 0.24, "isotope": "17O", "quadrupole_coupling_size_MHz": 5.89, "highest_NQR_line_MHz": 1.75}, "O7": {"Vzz_1e21_V_per_m2": 9.46, "asymmetry": 0.25, "isotope": "17O", "quadrupole_coupling_size_MHz": 5.85, "highest_NQR_line_MHz": 1.74}, "O8": {"Vzz_1e21_V_per_m2": 9.42, "asymmetry": 0.26, "isotope": "17O", "quadrupole_coupling_size_MHz": 5.83, "highest_NQR_line_MHz": 1.73}, "O9": {"Vzz_1e21_V_per_m2": 10.5, "asymmetry": 0.1, "isotope": "17O", "quadrupole_coupling_size_MHz": 6.52, "highest_NQR_line_MHz": 1.95}, "O10": {"Vzz_1e21_V_per_m2": 10.5, "asymmetry": 0.09, "isotope": "17O", "quadrupole_coupling_size_MHz": 6.5, "highest_NQR_line_MHz": 1.95}, "O11": {"Vzz_1e21_V_per_m2": 10.5, "asymmetry": 0.1, "isotope": "17O", "quadrupole_coupling_size_MHz": 6.47, "highest_NQR_line_MHz": 1.94}, "O12": {"Vzz_1e21_V_per_m2": 10.4, "asymmetry": 0.1, "isotope": "17O", "quadrupole_coupling_size_MHz": 6.44, "highest_NQR_line_MHz": 1.93}, "O13": {"Vzz_1e21_V_per_m2": 10.5, "asymmetry": 0.11, "isotope": "17O", "quadrupole_coupling_size_MHz": 6.48, "highest_NQR_line_MHz": 1.94}, "O14": {"Vzz_1e21_V_per_m2": 10.5, "asymmetry": 0.09, "isotope": "17O", "quadrupole_coupling_size_MHz": 6.51, "highest_NQR_line_MHz": 1.95}, "O15": {"Vzz_1e21_V_per_m2": 10.5, "asymmetry": 0.1, "isotope": "17O", "quadrupole_coupling_size_MHz": 6.47, "highest_NQR_line_MHz": 1.94}, "O16": {"Vzz_1e21_V_per_m2": 10.5, "asymmetry": 0.12, "isotope": "17O", "quadrupole_coupling_size_MHz": 6.53, "highest_NQR_line_MHz": 1.95}, "O17": {"Vzz_1e21_V_per_m2": 10.5, "asymmetry": 0.1, "isotope": "17O", "quadrupole_coupling_size_MHz": 6.49, "highest_NQR_line_MHz": 1.94}, "O18": {"Vzz_1e21_V_per_m2": 10.5, "asymmetry": 0.1, "isotope": "17O", "quadrupole_coupling_size_MHz": 6.48, "highest_NQR_line_MHz": 1.94}, "O19": {"Vzz_1e21_V_per_m2": 9.62, "asymmetry": 0.27, "isotope": "17O", "quadrupole_coupling_size_MHz": 5.95, "highest_NQR_line_MHz": 1.76}, "O20": {"Vzz_1e21_V_per_m2": 9.68, "asymmetry": 0.25, "isotope": "17O", "quadrupole_coupling_size_MHz": 5.99, "highest_NQR_line_MHz": 1.78}, "O21": {"Vzz_1e21_V_per_m2": 10.6, "asymmetry": 0.11, "isotope": "17O", "quadrupole_coupling_size_MHz": 6.55, "highest_NQR_line_MHz": 1.96}, "O22": {"Vzz_1e21_V_per_m2": 10.6, "asymmetry": 0.1, "isotope": "17O", "quadrupole_coupling_size_MHz": 6.53, "highest_NQR_line_MHz": 1.96}, "O23": {"Vzz_1e21_V_per_m2": 10.5, "asymmetry": 0.12, "isotope": "17O", "quadrupole_coupling_size_MHz": 6.47, "highest_NQR_line_MHz": 1.94}, "O24": {"Vzz_1e21_V_per_m2": 10.4, "asymmetry": 0.11, "isotope": "17O", "quadrupole_coupling_size_MHz": 6.44, "highest_NQR_line_MHz": 1.93}}}, "ground_state": {"method": "r²SCAN+U", "program": "dft", "energy_above_hull_meV_per_atom": 15, "magnetic_order": "antiferromagnetic"}, "notes_on_the_results": {"notes": ["By Löwdin's projections, Al1's p orbital along the axis of Vzz holds 0.36 electrons, and the two across it 0.36 each on average; Al2's p orbital along the axis of Vzz holds 0.36 electrons, and the two across it 0.36 each on average; Al3's p orbital along the axis of Vzz holds 0.36 electrons, and the two across it 0.36 each on average. These counts move charge from anions to cations, so they compare only between sites with like neighbours, and to about 0.03 electron. In our tests an imbalance of under 0.2 electron followed the gradient poorly.", "Where the asymmetry is near 1, Vzz's sign and axis say little."]}, "run_times": {"this_property": ["r²SCAN+U single point with electric field gradients (72 atoms, 48 k-points, spin-polarised): 5.5 min on 16 vCPUs (AMD EPYC).", "r²SCAN+U single point (72 atoms, 48 k-points, spin-polarised): 7.4 min on 16 vCPUs (AMD EPYC).", "Together these used 3.4 vCPU-hours."]}}